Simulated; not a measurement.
{"material": "Cu2HfAl", "structure_type": "Heusler", "space_group": "Fm-3m (225)", "method": "Plane-wave PAW DFT, on a perfect, fully ordered crystal. r²SCAN, PBEsol and RPBE each relaxed it at 0 K within its space group, and searched its primitive cell for a lower electronic or magnetic state. Each keeps its own lattice. The main method is r²SCAN, whose lattice and moments any further method takes, with no such search. Spin–orbit coupling is left out unless it's named. The linearised Boltzmann equation was solved with harmonic phonons and their couplings from density-functional perturbation theory. It leaves out thermal expansion, anharmonicity, defects, and scattering by other electrons or by spins. A mean resistivity is that of the mean conductivity. A mean free path is the Fermi surface's ρλ over the resistivity, unless it's weighted by the current.", "lab_check": "This method missed its lab check. At room temperature the main method differed from the measured phonon-limited resistivities of 10 compounds by a factor of 1.6 on average (7 too low). Studies of one compound can differ by 70%. It differed from 16 less certain values, most of which include defects' resistance, by a factor of 1.9 on average (15 too low).", "conventional_cell_by_method": {"r²SCAN": {"a_A": 6.1604}, "PBEsol": {"a_A": 6.1376}, "RPBE": {"a_A": 6.2708}}, "primitive_cell_in_r²SCAN": {"vectors_A": [[0.0, 3.0802, 3.0802], [3.0802, 0.0, 3.0802], [3.0802, 3.0802, 0.0]], "fractional_sites": [["Hf", 0.5, 0.5, 0.5], ["Al", 0.0, 0.0, 0.0], ["Cu", 0.25, 0.25, 0.25], ["Cu", 0.75, 0.75, 0.75]]}, "by_method": {"r²SCAN": {"resistivity_uohm_cm": {"295 K": 12.9, "373 K": 16.5, "673 K": 30.1}, "at_295_K": {"mean_free_path_nm": 9.17, "current_weighted_mean_free_path_nm": 9.31}, "on_the_0_K_Fermi_surface": {"electron_phonon_coupling": 0.332, "transport_coupling": 0.386, "log_mean_phonon_meV": 12.2, "squared_plasma_energy_eV2": 34.0}}, "PBEsol": {"resistivity_uohm_cm": {"295 K": 13.3, "373 K": 17.0, "673 K": 31.1}, "at_295_K": {"mean_free_path_nm": 8.75, "current_weighted_mean_free_path_nm": 8.89}, "on_the_0_K_Fermi_surface": {"electron_phonon_coupling": 0.331, "transport_coupling": 0.38, "log_mean_phonon_meV": 12.0, "squared_plasma_energy_eV2": 32.5}}, "RPBE": {"resistivity_uohm_cm": {"295 K": 13.5, "373 K": 17.3, "673 K": 31.5}, "at_295_K": {"mean_free_path_nm": 8.95, "current_weighted_mean_free_path_nm": 9.07}, "on_the_0_K_Fermi_surface": {"electron_phonon_coupling": 0.322, "transport_coupling": 0.363, "log_mean_phonon_meV": 11.7, "squared_plasma_energy_eV2": 30.7}}, "r²SCAN with spin–orbit coupling": {"resistivity_uohm_cm": {"295 K": 13.1, "373 K": 16.8, "673 K": 30.5}, "at_295_K": {"mean_free_path_nm": 9.01, "current_weighted_mean_free_path_nm": 9.14}, "on_the_0_K_Fermi_surface": {"electron_phonon_coupling": 0.337, "transport_coupling": 0.391, "log_mean_phonon_meV": 12.1, "squared_plasma_energy_eV2": 33.8}}}, "mean_resistivity_at_295_K": {"range_across_methods_as_percent_of_their_mean": 4.8, "over_copper's_in_the_same_functional": {"r²SCAN": 7.78, "PBEsol": 8.2, "RPBE": 7.25, "r²SCAN with spin–orbit coupling": 7.92}}, "convergence_in_r²SCAN_at_295_K": {"meshes": {"electrons": [16, 16, 16], "phonons": [4, 4, 4], "scattering": [16, 16, 16]}, "compared_with": "only a scattering mesh of half the divisions", "largest_change_of_the_resistivity_along_an_axis_percent": -0.3}, "run_times": ["r²SCAN relaxation of the crystal, with a search for lower electronic states, in the DFT code (4 atoms): 19 s on 32 vCPUs (AMD EPYC).", "PBEsol relaxation of the crystal, with a search for lower electronic states, in the DFT code (4 atoms): 28 s on 32 vCPUs (Intel Xeon).", "RPBE relaxation of the crystal, with a search for lower electronic states, in the DFT code (4 atoms): 20 s on 32 vCPUs (Intel Xeon).", "r²SCAN phonons and phonon-limited resistivity, in the DFT code, 2 runs (4 atoms): 300 to 307 s each on 32 vCPUs (AMD EPYC).", "PBEsol phonons and phonon-limited resistivity, in the DFT code, 2 runs (4 atoms): 214 to 310 s each on 32 vCPUs (AMD EPYC).", "RPBE phonons and phonon-limited resistivity, in the DFT code, 2 runs (4 atoms): 268 to 293 s each on 32 vCPUs (AMD EPYC).", "r²SCAN with spin–orbit coupling phonons and phonon-limited resistivity, in the DFT code, 2 runs (4 atoms): 1,318 to 1,623 s each on 32 vCPUs (AMD EPYC)."]}